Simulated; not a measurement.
{"formula": "K2Zn2Mo3O12", "space_group": "P2_1/c", "property": "relaxed structure and formation energy", "method": {"name": "r²SCAN", "program": "dft", "known_error": "On oxides and halides in our tests, it missed measured formation enthalpies by 0.07 eV per atom and volumes by 1% on average. Its competing phases and elements may have used any of our builds. Put on one zero, their energies agreed within 0.13 meV per atom in nine of ten, but about one magnetic run in fifty ended in another state."}, "notes": ["The hull is built from a list of measured and predicted phases of these elements, in the same method. Most of those were relaxed by a learned potential and then loosely by DFT, which in a few left the potential's cell as it was.", "In our tests the cohesive energies of 22 transition metals missed by 0.4 eV per atom on average, and a compound carries its elements' errors in proportion.", "A label such as K1 counts that element's sites, in the structure's order.", "The formation energy is relative to bcc K, hcp Zn, bcc Mo and O₂ molecules.", "Our list of phases has no other structure of this formula, so none was compared.", "In a wide-gap oxide of Ti, V, Nb, Ta, Mo or W, the gap in r²SCAN is typically 0 to 15% below the measured edge of absorption, by our tests."], "structure": {"cell": {"a": 6.985, "b": 9.062, "c": 20.334, "beta": 108.45}, "sites": [["K", "4e", 0.1054, 0.1197, 0.2892], ["K", "4e", 0.2982, 0.524, 0.0982], ["Zn", "4e", 0.2288, 0.1377, 0.1364], ["Zn", "4e", 0.4368, 0.5968, 0.5624], ["Mo", "4e", 0.0848, 0.1639, 0.9653], ["Mo", "4e", 0.3006, 0.7203, 0.3985], ["Mo", "4e", 0.4445, 0.6819, 0.7255], ["O", "4e", 0.0371, 0.1939, 0.4062], ["O", "4e", 0.055, 0.6528, 0.355], ["O", "4e", 0.1367, 0.2438, 0.5459], ["O", "4e", 0.1413, 0.5489, 0.5601], ["O", "4e", 0.2819, 0.6798, 0.2324], ["O", "4e", 0.3012, 0.0661, 0.9596], ["O", "4e", 0.3199, 0.5085, 0.7155], ["O", "4e", 0.3275, 0.6093, 0.8637], ["O", "4e", 0.3335, 0.1871, 0.7006], ["O", "4e", 0.3389, 0.751, 0.4886], ["O", "4e", 0.4868, 0.2213, 0.8508], ["O", "4e", 0.4962, 0.6021, 0.3872]], "relaxed_in": "r²SCAN", "before_relaxation": {"source": "a calculated one from the Materials Project", "space_group": "P2_1/c", "cell": {"a": 7.043, "b": 9.253, "c": 20.727, "beta": 108.83}, "sites": [["K", "4e", 0.1062, 0.1099, 0.2908], ["K", "4e", 0.2998, 0.5173, 0.0987], ["Zn", "4e", 0.2305, 0.1323, 0.1359], ["Zn", "4e", 0.4414, 0.6005, 0.5654], ["Mo", "4e", 0.0825, 0.1701, 0.9643], ["Mo", "4e", 0.2995, 0.7146, 0.3998], ["Mo", "4e", 0.4446, 0.685, 0.7248], ["O", "4e", 0.0372, 0.1812, 0.4092], ["O", "4e", 0.0514, 0.6502, 0.3553], ["O", "4e", 0.1396, 0.2497, 0.5474], ["O", "4e", 0.1446, 0.5563, 0.5625], ["O", "4e", 0.2749, 0.6805, 0.2296], ["O", "4e", 0.2968, 0.0746, 0.9562], ["O", "4e", 0.3242, 0.5111, 0.7152], ["O", "4e", 0.3268, 0.6148, 0.8664], ["O", "4e", 0.3368, 0.1943, 0.6998], ["O", "4e", 0.3389, 0.7433, 0.4894], ["O", "4e", 0.4824, 0.2251, 0.8501], ["O", "4e", 0.4945, 0.5966, 0.3876]]}}, "values": {"formation_energy_eV_per_atom": -2.115, "energy_above_hull_meV_per_atom": 0, "cohesive_energy_eV_per_atom": 5.04, "band_gap_eV": 3.87, "gap_is_direct": true, "least_direct_gap_eV": 3.87, "density_g_per_cm3": 3.75, "volume_Å3_per_atom": 16.07, "magnetic_order": "none", "dimensions_of_bonding": 3, "is_polar": false, "nearest_neighbours_Å": {"Mo–O": 1.72, "Zn–O": 2.01, "K–O": 2.66}, "neighbours": {"K1": "7 O at 2.66 to 3.27 Å", "K2": "7 O at 2.74 to 3.10 Å", "Zn1": "6 O at 2.03 to 2.24 Å [ZnO₆ octahedron, uneven bonds, angles 78 to 97°]", "Zn2": "6 O (5 at 2.01 to 2.10 and 1 at 2.49 Å) [ZnO₆ octahedron, uneven bonds, angles 75 to 105°]", "Mo1, Mo2 and Mo3": "4 O at 1.72 to 1.82 Å [MoO₄ tetrahedron, angles 103 to 116°]", "O1 and O8": "1 Mo at 1.72 to 1.73 Å and 2 K at 2.66 to 2.78 Å", "O2, O3 and O7": "1 Mo at 1.77 to 1.78 Å, 1 Zn at 2.03 to 2.05 Å (Mo–O–Zn 120 to 142°) and 1 K at 2.69 to 2.80 Å", "O4 and O12": "1 Mo at 1.81 to 1.82 Å and 2 Zn at 2.05 to 2.24 Å", "O5": "1 Mo at 1.73 Å and 2 K at 2.66 and 3.10 Å", "O6": "1 Mo at 1.79 Å and 2 Zn at 2.04 and 2.49 Å", "O9": "1 Mo at 1.79 Å, 1 Zn at 2.04 Å (Mo–O–Zn 127°) and 2 K at 2.78 and 3.27 Å", "O10": "1 Mo at 1.79 Å, 1 Zn at 2.01 Å (Mo–O–Zn 124°) and 1 K at 3.10 Å", "O11": "1 Mo at 1.80 Å, 1 Zn at 2.02 Å (Mo–O–Zn 125°) and 2 K at 2.77 and 2.94 Å"}, "shortest_distances_of_other_pairs_Å": {"Zn–Zn": 3.2, "Zn–Mo": 3.31, "K–Zn": 3.48, "K–Mo": 3.63, "Mo–Mo": 3.64}, "lowest_mixture_of_other_formulas": [{"formula": "K4ZnMo4O15", "space_group": "P-3", "share_of_atoms": 0.632, "formation_energy_eV_per_atom": -2.204, "structure_is_by_analogy": true}, {"formula": "ZnMoO4", "space_group": "P2/c", "share_of_atoms": 0.316, "formation_energy_eV_per_atom": -1.983, "structure_is_from": "the Materials Project"}, {"formula": "ZnO", "space_group": "P6_3mc", "share_of_atoms": 0.053, "formation_energy_eV_per_atom": -1.636, "structure_is_from": "the Materials Project"}], "energy_above_that_mixture_meV_per_atom": -11}, "notes_on_the_results": {"notes": ["DFT reaches this structure both by itself and after a learned potential has taken the relaxation's first steps. No distortion of lower symmetry was looked for, except any that an order of spins or orbitals brings, so the crystal may be unstable against one.", "Through its 6 O, Zn1 shares an edge with 1 Zn, and corners with 6 Mo. Through its 6 O, Zn2 shares edges with 2 Zn, and corners with 6 Mo. Through its 4 O, Mo1 shares corners with 5 Zn. Through its 4 O, Mo2 shares corners with 4 Zn. Through its 4 O, Mo3 shares corners with 3 Zn. That count leaves out K.", "The ZnMoO₄ in the mixture lies 2 meV per atom below a measured form, which is in space group P-1 (COD 1528282).", "The relaxed crystal is itself among the listed phases, one from the Materials Project, and the Materials Project or the COD lists a sample in its space group.", "No moments survive from a start with parallel spins.", "The band gap is direct, at Γ. The valence bands are as high at a point near k = (0.22, 0.17, 0.11), to within 0.01 eV. Here k is in the reciprocal axes of the conventional cell."]}, "run_times": {"relaxation_and_ground_state": ["The learned potential PET-MAD, first guess at the structure, which DFT may not use (76 atoms): 32 s on 4 vCPUs (AMD EPYC).", "r²SCAN single point, 3 runs (76 atoms): from 19 s (8 k-points, spin-polarised) to 28 s (32 k-points) on 16 vCPUs (AMD EPYC), summing to 72 s.", "r²SCAN relaxation, 2 runs (76 atoms, 6 steps): 26 s (9 k-points) and 27 s (8 k-points) on 16 vCPUs (AMD EPYC).", "r²SCAN single point with band energies, 2 runs (76 atoms, 8 k-points): 27 s (bands at 22 k-points) and 29 s (bands at 29 k-points) on 16 vCPUs (AMD EPYC).", "Together these used 50 vCPU-minutes."]}}